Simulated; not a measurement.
{"formula": "SrSb", "space_group": "P-62m", "property": "lattice thermal conductivity", "of": {"temperature_K": 600}, "method": {"name": "the phonons' Boltzmann equation with three-phonon, four-phonon and isotope scattering but none by electrons, and wave-like tunnelling between branches, on forces from r²SCAN+rVV10", "program": "The DFT code, phono3py 4.13 and FourPhonon 1.3, with our own scripts for the force constants", "known_error": "In our tests near 300 K, some in PBEsol, crystals that were too anharmonic for this method or had imaginary modes came out at 0.3 to 4 times the measured value."}, "notes": ["An element's sites are numbered in the order in which the structure lists them.", "The supercells' electrons are smeared by 0.2 eV, which weakens any anomaly that comes from the Fermi surface.", "Wavevectors q are in the reciprocal axes of the conventional cell.", "The values leave out spin–orbit coupling."], "caution": "Some of these results are doubtful; see the notes after them.", "values": {"conductivity_W_per_m_K": null}, "structure": {"cell": {"a": 8.823, "c": 6.603}, "sites": [["Sr", "3f", 0.3182, 0, 0], ["Sr", "3g", 0.6519, 0, 0.5], ["Sb", "2e", 0, 0, 0.2812], ["Sb", "4h", "1/3", "2/3", 0.2236]], "relaxed_in": "r²SCAN+rVV10", "starting_structure": "a calculated one, made by putting other elements into a structure from the Materials Project or the Crystallography Open Database and relaxing it with the learned potential PET-OMat"}, "ground_state": {"method": "r²SCAN+rVV10", "program": "dft", "energy_above_hull_meV_per_atom": 0, "magnetic_order": "none"}, "notes_on_the_results": {"notes": ["The conductivity isn't settled, since in displacements as large as thermal motion's at 600 K the cubic forces are 33.0% of the harmonic ones, and we trust force constants of the lattice at rest only up to 30%. Its phonons' widths are on average 3.2% of their frequencies. The fitted force constants give no imaginary phonon.", "The solution itself came to 1.39 W/(m K), as a mean over directions. That and the figures below may be far off, and count as no values. In our tests, crystals that were too anharmonic mostly came out at 0.4 to 0.9 times their measured conductivities, but CuI at 4 times. The force constants were fitted to the forces in 90 randomly displaced supercells, without the long-range forces of Born charges, which need a gap.", "By direction, the solution came to 1.33 W/(m K) in the plane of a and b, and 1.52 along c.", "In r²SCAN+rVV10 the crystal has no gap, or one of under 0.1 eV. Heat that electrons carry, which is most of a good metal's, is left out, and so is their scattering of phonons. In our test, InAs, InSb and black phosphorus, whose calculated gaps are under 0.1 eV, came within 13% of their measured conductivities. Cu, TiC and θ-TaN came within 15% of the lattice's part in published calculations that have that scattering, but W was 4 times as high. Al was about 2 to 3.5 times as high as published even without it. TiN, HfN, TaC and NbC, which were checked for their high values, were 4 to 9 times as high as published lattice parts.", "The heat capacity is 1.11 MJ/(m³ K). In displacements as large as classical thermal motion's, the cubic forces are 33% of the harmonic ones. The strongest bonds set that figure, which says little of a loosely held atom. Over all the modes, most of which carry little heat, the phonons' widths are on average 3.2% of their frequencies. Four-phonon collisions make 10% of the scattering of those that carry the heat.", "Half of the heat is carried by phonons below 41 cm⁻¹, and nine tenths below 101, in a spectrum that reaches 170. Half is carried by free paths of over 13 nm, in modes that hold 2.0% of the heat capacity. Half is carried by phonons that are faster than 1.9 km/s, and half by those that live longer than 6.4 ps. These medians follow whichever modes still carry the heat, so more scattering can raise them.", "By frequency, in steps of 20 cm⁻¹ from zero, the shares of the heat are 24, 25, 26, 10, 5 and 7%, with 3% above 120. By branch, counted from the lowest at each wavevector, the first 6 carry 23, 18, 25, 5, 3 and 3%, and the other 30 together 23%.", "These are the 8 modes with the largest shares of the heat on this mesh of 891 wavevectors, each with its number of equivalent wavevectors, its frequency, speed and lifetime, and their joint share: branch 2 at q = (1/9, 0, 1/11), ×12, 14 cm⁻¹, 2.0 km/s, 93 ps, 6.2%; branch 3 at q = (1/9, 0, 0), ×6, 17 cm⁻¹, 3.5 km/s, 41 ps, 4.7%; branch 1 at q = (1/9, 0, 0), ×6, 9 cm⁻¹, 1.9 km/s, 130 ps, 4.3%; branch 3 at q = (0, 0, 1/11), ×2, 17 cm⁻¹, 3.6 km/s, 71 ps, 2.9%; branch 3 at q = (1/9, 0, 1/11), ×12, 24 cm⁻¹, 3.6 km/s, 8.7 ps, 1.8%; branch 3 at q = (1/9, 1/9, 0), ×6, 30 cm⁻¹, 3.5 km/s, 19 ps, 1.6%; branch 1 at q = (1/9, 0, 1/11), ×12, 14 cm⁻¹, 2.1 km/s, 22 ps, 1.5%; branch 3 at q = (2/9, 1/9, 1/11), ×24, 47 cm⁻¹, 3.2 km/s, 5.1 ps, 1.2%. The modes nearest Γ also stand for the longer waves that the mesh misses, so their shares, and those of the lowest frequencies, depend on the mesh.", "It would be 11% higher without four-phonon scattering, the same with one isotope of each element, and 1% higher by relaxation times. Tunnelling between modes gives 12% of it, or 0.17 W/(m K), which is left out of the shares of the heat above. Our own correction for the longest sound waves, which phono3py's mesh samples poorly, gives 9% of the conductivity. In grains of 100 nm, whose walls scatter every phonon, it is 1.10 W/(m K), or 79% as much. That includes 0.17 W/(m K) of tunnelling, which was calculated again with the walls' scattering added to the modes' widths. Of the heat in those grains, tunnelling aside, half is carried below 48 cm⁻¹ and nine tenths below 108, and the lowest three branches carry 57%. With tunnelling, the conductivity within such a grain is 1.03 W/(m K) along a, 1.03 along b and 1.24 along c. Tunnelling isn't calculated again for the mean values without four-phonon scattering and with one isotope of each element, but is held at 0.17 W/(m K).", "By the fitted force constants, the lowest optical mode at Γ is 68 cm⁻¹, moving the atoms mostly along c, with 100% of its kinetic energy on Sb (100% on Sb2); and the lowest mode of the waves that double the cell, at M, is 42 cm⁻¹, moving the atoms mostly perpendicular to c, with 62% of its kinetic energy on Sb (60% on Sb2) and 38% on Sr (20% on Sr1 and 19% on Sr2). A mode can be low because its atoms are heavy, so these shares needn't show which atom is held most loosely.", "A separate calculation of its harmonic spectrum, by frozen waves, found no imaginary mode at its own wavevectors.", "The remaining notes are on the crystal's structure and ground state.", "The ground state's bands, in r²SCAN+rVV10, touch or overlap only slightly, and that functional can close a real gap.", "Spin–orbit coupling takes the ground state's density of states at the Fermi level from 0.03 to 0.05 per eV per atom."]}, "run_times": {"this_property": ["Drawing of randomly displaced supercells: 2 s on 4 vCPUs (AMD EPYC).", "r²SCAN+rVV10 single point, 94 runs: from 17 s (36 atoms, 12 k-points) to 89 s (60 atoms, 18 k-points) on 16 vCPUs, summing to 67 min.", "phono3py and FourPhonon, phonon Boltzmann transport with three-phonon scattering and randomly sampled four-phonon processes, after a fit of force constants to given forces (12 atoms, 891 three-phonon q-points): 4.2 min on 16 vCPUs (AMD EPYC).", "Together these used 19 vCPU-hours."]}}